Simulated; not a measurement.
{"formula": "C6H26N4O10S2", "space_group": "P-1", "property": "effective masses", "method": {"name": "r²SCAN+rVV10 without spin–orbit coupling or phonons, as the bare bands' conductivity masses, averaged over each edge's carriers at 300 K", "program": "The DFT code and BoltzTraP2 26.3.1"}, "notes": ["A carrier's mass is the harmonic mean over directions.", "The distance to the next band is the least at one k-point, among the states within 0.1 eV of the edge.", "A density-of-states mass gives the effective density of states at 300 K, and can lie under the conductivity mass where a band isn't parabolic.", "Values are capped at 50 mₑ. A heavier mass is only rough, and the interpolation's noise can make it far too light.", "Coordinates of k are in the reciprocal axes of the conventional cell.", "The remaining notes are on the crystal's structure and ground state.", "In a crystal of molecules, the gap in r²SCAN+rVV10 was typically 35 to 45% narrower than by G₀W₀ in our tests."], "caution": "Some of these results are doubtful; see the notes after them.", "values": {"electron_mass_mₑ": 1.4, "electron_masses_by_direction_mₑ": {"at 14° from the normal to the ac plane": 1.1, "at 14° from [101]": 1.6, "at 11° from [10−1]": 1.6}, "electron_density_of_states_mass_mₑ": 1.4, "effective_density_of_conduction_states_at_300_K_per_cm3": 4.2e+19, "conduction_bottom_at": "Γ", "distance_to_the_next_conduction_band_eV": 0.81, "hole_mass_mₑ": 35, "hole_masses_by_direction_mₑ": {"at 2° from [101]": 22, "at 10° from the normal to the ac plane": 33, "at 14° from [10−1]": "over 50"}, "hole_density_of_states_mass_mₑ": 22, "effective_density_of_valence_states_at_300_K_per_cm3": 2.6e+21, "valence_top_at": "zone-boundary point k = (0.5, −0.5, 0)", "distance_to_the_next_valence_band_eV": 0.0}, "structure": {"cell": {"a": 7.253, "b": 7.184, "c": 8.232, "alpha": 88.49, "beta": 101.35, "gamma": 113.53}, "sites": [["C", "2i", 0.0067, 0.4558, 0.0848], ["C", "2i", 0.2237, 0.3287, 0.2889], ["C", "2i", 0.392, 0.2515, 0.31], ["H", "2i", 0.0258, 0.2661, 0.6023], ["H", "2i", 0.031, 0.5666, 0.1836], ["H", "2i", 0.0798, 0.2119, 0.3097], ["H", "2i", 0.1315, 0.6795, 0.9084], ["H", "2i", 0.1596, 0.283, 0.0293], ["H", "2i", 0.1768, 0.8336, 0.5317], ["H", "2i", 0.2691, 0.4591, 0.3752], ["H", "2i", 0.229, 0.9358, 0.2866], ["H", "2i", 0.2473, 0.0458, 0.1011], ["H", "2i", 0.3164, 0.5248, 0.1029], ["H", "2i", 0.4384, 0.2341, 0.4418], ["H", "2i", 0.454, 0.0241, 0.2205], ["H", "2i", 0.4748, 0.6415, 0.7341], ["O", "2i", 0.1214, 0.7629, 0.4216], ["O", "2i", 0.1344, 0.0946, 0.8909], ["O", "2i", 0.2821, 0.2974, 0.6714], ["O", "2i", 0.3005, 0.9689, 0.7208], ["O", "2i", 0.4965, 0.7473, 0.0809], ["N", "2i", 0.1844, 0.3971, 0.1176], ["N", "2i", 0.3234, 0.05, 0.2217], ["S", "2i", 0.3059, 0.156, 0.7984]], "relaxed_in": "r²SCAN+rVV10", "starting_structure": "a measured one from the Crystallography Open Database"}, "ground_state": {"method": "r²SCAN+rVV10", "program": "dft", "energy_above_hull_meV_per_atom": 86, "magnetic_order": "none"}, "notes_on_the_results": {"notes": ["Holes, whose edge lies at the zone-boundary point k = (0.5, −0.5, 0): 22.2 mₑ at 2° from [101], 32.6 at 10° from the normal to the ac plane and 97 at 14° from [10−1], with a harmonic mean of 34.9. Their density-of-states mass, with all bands and valleys, is 22.0 mₑ. At the edge's own wavevector, the next band lies 0.10 eV lower. Among the states within 0.1 eV of the edge, that vertical distance falls to zero.", "A check of the slopes at some points suggests that the interpolation makes the holes about 8% too heavy."], "on_the_method": {"known_error": "We have no test on crystals of molecules or on bands as narrow as its holes', whose masses depend strongly on the functional, and whose real carriers often hop as small polarons."}}, "run_times": {"this_property": ["r²SCAN+rVV10 single point with band energies, 5 runs (48 atoms, 36 k-points): from 14 s (bands at 157 k-points) to 27 s (bands at 320 k-points) on 16 vCPUs (AMD EPYC), summing to 1.7 min.", "BoltzTraP2, band interpolation and Boltzmann transport (48 atoms, 7 bands, 506 irreducible k-points): 6 s on 4 vCPUs (Intel Xeon).", "Together these used 28 vCPU-minutes."]}}